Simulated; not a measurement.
{"formula": "Sr3Al3Ge2SbO14", "space_group": "P321", "property": "phonon spectrum", "method": {"name": "harmonic phonons by finite displacements in r²SCAN", "program": "The DFT code for the forces and phonopy 4.13 for the interpolation, with our own scripts for the force constants and sums", "known_error": "In our tests of r²SCAN on insulators without moments, the highest optical frequency at Γ, without any longitudinal shift, was typically 1.3% from the measured one (91 crystals) and the entropy at 298 K 1.2% (62), with nine in ten within about 6 and 4%, but one soft polar mode was 30% too low."}, "notes": ["The force constants are from frozen waves at 6 distinct wavevectors, on a superlattice that is at least 16 Å across.", "The LO–TO splitting is from Born charges and ε∞ found by perturbation theory with r²SCAN.", "The optical frequencies at Γ are without the shift of the longitudinal modes.", "The sums over the modes are given whether or not the crystal survives to each temperature, and leave out anharmonicity and thermal expansion.", "An instability between the calculated wavevectors could be missed, as could a weak one to a uniform strain.", "The Debye temperature is that of a Debye spectrum with the same mean frequency, and can lie far from the usual one, which rests on the sound waves.", "The dispersion's lines are in the reciprocal axes of the conventional cell, and run from Γ up to the wave that doubles the primitive cell. A point with * is interpolated, which is least sure for the lowest branches, and can make a real mode imaginary. At ζ = 0 the longitudinal modes have their shift for that direction.", "The values leave out spin–orbit coupling.", "The remaining notes are on the crystal's structure and ground state.", "The gap in r²SCAN is typically 20 to 30% too narrow, by our tests."], "values": {"has_imaginary_modes": false, "highest_frequency_cm-1": 894, "optical_frequencies_at_gamma_cm-1": [62, 109, 109, 110, 123, 123, 130, 132, 132, 135, 135, 158, 169, 169, 170, 191, 191, 198, 213, 213, 231, 235, 270, 277, 277, 302, 302, 314, 314, 329, 345, 345, 349, 349, 358, 358, 368, 392, 392, 425, 478, 478, 531, 531, 550, 555, 559, 567, 567, 598, 610, 610, 708, 708, 754, 776, 776, 781, 791, 795, 795, 798, 827, 827, 875, 879], "highest_longitudinal_frequency_at_gamma_cm-1": 886, "frequencies_at_zone_boundary_cm-1": {"M": [64, 66, 68, 80, 82, 87, 99, 116, 119, 125, 134, 139, 146, 154, 162, 164, 170, 174, 188, 206, 207, 208, 212, 220, 253, 256, 270, 280, 282, 294, 303, 332, 336, 344, 345, 356, 362, 367, 369, 373, 397, 409, 420, 478, 484, 542, 542, 550, 562, 564, 570, 574, 591, 601, 609, 712, 731, 754, 780, 786, 789, 790, 793, 795, 819, 824, 862, 879, 879], "L": [81, 86, 93, 100, 103, 106, 111, 113, 115, 118, 128, 135, 149, 156, 157, 175, 179, 183, 196, 198, 202, 202, 212, 228, 238, 246, 252, 255, 270, 282, 298, 303, 311, 328, 344, 358, 364, 373, 373, 385, 393, 408, 431, 481, 485, 530, 543, 553, 566, 568, 572, 578, 590, 600, 614, 712, 721, 722, 774, 777, 785, 797, 808, 820, 826, 833, 863, 869, 872], "A": [95, 95, 97, 97, 98, 103, 106, 106, 128, 131, 131, 137, 141, 141, 163, 163, 180, 183, 184, 184, 197, 216, 216, 239, 239, 239, 256, 273, 274, 274, 290, 290, 326, 341, 343, 343, 351, 351, 385, 385, 398, 398, 454, 485, 485, 530, 548, 548, 559, 572, 581, 581, 585, 585, 619, 716, 716, 735, 773, 773, 786, 786, 814, 815, 823, 823, 864, 866, 894]}, "dispersion_cm-1": {"(ζ, 0, 0)": {"ζ = 0": [0, 0, 0, 62, 109, 110, 110, 123, 124, 130, 132, 132, 135, 146, 158, 169, 170, 174, 191, 195, 198, 213, 218, 231, 235, 271, 277, 282, 302, 313, 314, 324, 329, 345, 345, 349, 352, 358, 368, 381, 392, 419, 425, 478, 483, 531, 538, 550, 555, 559, 567, 568, 598, 610, 620, 708, 737, 754, 776, 781, 791, 791, 795, 798, 815, 827, 865, 875, 879], "ζ = 1/4*": [35, 40, 57, 71, 97, 101, 103, 113, 119, 125, 133, 137, 151, 153, 157, 170, 171, 174, 189, 191, 201, 211, 218, 227, 243, 268, 273, 275, 292, 306, 307, 332, 333, 344, 344, 353, 359, 361, 366, 378, 395, 417, 420, 478, 484, 536, 541, 550, 558, 561, 569, 571, 594, 606, 615, 709, 734, 754, 778, 783, 790, 791, 794, 797, 817, 826, 864, 877, 879], "ζ = 1/2": [64, 66, 68, 80, 82, 87, 99, 116, 119, 125, 134, 139, 146, 154, 162, 164, 170, 174, 188, 206, 207, 208, 212, 220, 253, 256, 270, 280, 282, 294, 303, 332, 336, 344, 345, 356, 362, 367, 369, 373, 397, 409, 420, 478, 484, 542, 542, 550, 562, 564, 570, 574, 591, 601, 609, 712, 731, 754, 780, 786, 789, 790, 793, 795, 819, 824, 862, 879, 879]}, "(ζ, ζ, 0)": {"ζ = 0": [0, 0, 0, 62, 109, 110, 110, 123, 124, 130, 132, 132, 135, 146, 158, 169, 170, 174, 191, 195, 198, 213, 218, 231, 235, 271, 277, 282, 302, 313, 314, 324, 329, 345, 345, 349, 352, 358, 368, 381, 392, 419, 425, 478, 483, 531, 538, 550, 555, 559, 567, 568, 598, 610, 620, 708, 737, 754, 776, 781, 791, 791, 795, 798, 815, 827, 865, 875, 879], "ζ = 1/3*": [47, 47, 74, 87, 91, 91, 116, 116, 117, 138, 138, 138, 140, 155, 155, 158, 166, 166, 198, 198, 206, 209, 209, 218, 266, 266, 272, 280, 280, 288, 292, 335, 335, 343, 343, 357, 358, 358, 376, 384, 399, 399, 422, 481, 481, 543, 543, 549, 565, 566, 571, 571, 591, 603, 603, 721, 721, 754, 783, 788, 788, 788, 793, 793, 822, 822, 861, 880, 880], "ζ = 1/2": [64, 66, 68, 80, 82, 87, 99, 116, 119, 125, 134, 139, 146, 154, 162, 164, 170, 174, 188, 206, 207, 208, 212, 220, 253, 256, 270, 280, 282, 294, 303, 332, 336, 344, 345, 356, 362, 367, 369, 373, 397, 409, 420, 478, 484, 542, 542, 550, 562, 564, 570, 574, 591, 601, 609, 712, 731, 754, 780, 786, 789, 790, 793, 795, 819, 824, 862, 879, 879]}, "(0, 0, ζ)": {"ζ = 0": [0, 0, 0, 79, 109, 109, 123, 123, 123, 130, 132, 132, 135, 135, 161, 169, 169, 170, 191, 191, 198, 213, 213, 231, 254, 271, 277, 277, 302, 302, 314, 314, 329, 345, 345, 349, 349, 358, 358, 392, 392, 396, 425, 478, 478, 531, 531, 550, 555, 567, 567, 572, 610, 610, 611, 708, 708, 776, 776, 777, 781, 795, 795, 798, 827, 827, 869, 879, 886], "ζ = 1/4": [57, 58, 80, 104, 104, 108, 112, 118, 126, 133, 135, 137, 139, 140, 143, 163, 169, 183, 186, 189, 193, 196, 220, 242, 245, 267, 271, 276, 277, 281, 298, 305, 332, 338, 344, 351, 354, 365, 375, 378, 393, 396, 443, 471, 491, 533, 538, 542, 556, 573, 574, 578, 594, 602, 616, 699, 737, 748, 752, 780, 786, 799, 801, 809, 824, 827, 866, 874, 890], "ζ = 1/2": [95, 95, 97, 97, 98, 103, 106, 106, 128, 131, 131, 137, 141, 141, 163, 163, 180, 183, 184, 184, 197, 216, 216, 239, 239, 239, 256, 273, 274, 274, 290, 290, 326, 341, 343, 343, 351, 351, 385, 385, 398, 398, 454, 485, 485, 530, 548, 548, 559, 572, 581, 581, 585, 585, 619, 716, 716, 735, 773, 773, 786, 786, 814, 815, 823, 823, 864, 866, 894]}}, "density_of_states": {"bin_width_cm-1": 50, "percent_of_modes": [1, 6, 12, 10, 7, 8, 6, 9, 3, 3, 4, 8, 2, 0, 4, 7, 5, 4]}, "mean_frequency_cm-1": 400, "mean_frequency_by_element_cm-1": {"Sr": 134, "Al": 459, "Ge": 304, "Sb": 245, "O": 469}, "debye_temperature_of_the_mean_frequency_K": 767, "widest_gap_cm-1": 79, "branch_groups": [{"branches": 43, "range_cm-1": [0, 454], "kinetic_energy_percent": {"O": 51, "Sr": 21, "Al": 11, "Ge": 11}}, {"branches": 2, "range_cm-1": [466, 498], "kinetic_energy_percent": {"O": 86}}, {"branches": 10, "range_cm-1": [530, 620], "kinetic_energy_percent": {"O": 70, "Al": 22}}, {"branches": 11, "range_cm-1": [699, 835], "kinetic_energy_percent": {"O": 81, "Al": 13}}, {"branches": 3, "range_cm-1": [861, 894], "kinetic_energy_percent": {"O": 83, "Al": 14}}], "zero_point_energy_meV_per_atom": 74.4, "vibrational_free_energy_meV_per_atom": {"50 K": 74, "100 K": 73, "200 K": 64, "298 K": 48, "600 K": -35, "1000 K": -199}, "vibrational_entropy_J_per_K_mol_atoms": {"50 K": 1.3, "100 K": 4.8, "200 K": 12.3, "298 K": 18.8, "600 K": 33.2, "1000 K": 45.1}, "isochoric_heat_capacity_J_per_K_mol_atoms": {"50 K": 3.0, "100 K": 7.7, "200 K": 14.1, "298 K": 18.0, "600 K": 22.6, "1000 K": 24.0}, "isochoric_specific_heat_at_298_K_J_per_g_K": 0.496, "mean_on_site_force_constant_N_per_m": {"Sr": 109, "Al": 411, "Ge": 626, "Sb": 633, "O": 263}, "rms_displacement_along_one_axis_at_298_K_Å": {"Sr": 0.084, "Al": 0.072, "Ge": 0.071, "Sb": 0.063, "O": 0.093}, "rms_displacement_along_one_axis_at_0_K_Å": {"Sr": 0.04, "Al": 0.044, "Ge": 0.036, "Sb": 0.03, "O": 0.058}, "rms_displacement_by_axis_at_298_K_Å": {"Sr": {"c": 0.083, "perpendicular to c": 0.084}, "Al": {"c": 0.068, "perpendicular to c": 0.074}, "Ge": {"c": 0.069, "perpendicular to c": 0.072}, "Sb": {"c": 0.056, "perpendicular to c": 0.067}, "O": {"c": 0.086, "perpendicular to c": 0.097}}}, "structure": {"cell": {"a": 8.311, "c": 5.051}, "sites": [["Sr", "3e", 0.4259, 0, 0], ["Al", "3f", 0.7512, 0, 0.5], ["Ge", "2d", "1/3", "2/3", 0.4771], ["Sb", "1a", 0, 0, 0], ["O", "2d", "1/3", "2/3", 0.8167], ["O", "6g", 0.0968, 0.2195, 0.7633], ["O", "6g", 0.1586, 0.6998, 0.334]], "relaxed_in": "r²SCAN", "starting_structure": "a calculated one from the Materials Cloud three-dimensional crystals database, as copied in the data set Massive Atomic Diversity"}, "ground_state": {"method": "r²SCAN", "program": "dft", "energy_above_hull_meV_per_atom": 0, "magnetic_order": "none"}, "notes_on_the_results": {"notes": ["The zone's boundary is listed only where a wave doubles the cell. The softest mode there has 33% of its kinetic energy on Sr, 25% on O, 23% on Sb and 12% on Ge, and moves the atoms mostly perpendicular to c."]}, "run_times": {"this_property": ["r²SCAN single point (23 atoms, 96 k-points): 27 s on 4 vCPUs (AMD EPYC).", "r²SCAN single point, 156 runs: from 13 s (23 atoms, 96 k-points) to 69 s (92 atoms, 24 k-points) on 16 vCPUs (AMD EPYC), summing to 1.7 h.", "r²SCAN DFPT permittivity and Born charges with their ground state (23 atoms, 36 k-points, further k-points of its own for the field's response): 24 s on 16 vCPUs (AMD EPYC).", "phonopy, phonon spectrum and thermal properties from given force constants (23 atoms): 15 s on 4 vCPUs (Intel Xeon).", "phonopy, phonon density of states from given force constants (23 atoms): 6 s on 4 vCPUs (Intel Xeon).", "phonopy, phonon dispersion from given force constants (23 atoms): 2 s on 4 vCPUs (Intel Xeon).", "Together these used 27 vCPU-hours."]}}